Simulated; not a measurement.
{"material": "amorphous SiO₂/largely crystalline HfO₂ with an oxide layer of 50% Ge and 50% Ho", "family": "dipole layers between amorphous silica and largely crystalline hafnia", "design": {"dopant": "Ho", "codopant": "Ge", "share": 50}, "added_cations_1e14_per_cm2": {"Ge": 3.63, "Ho": 3.63}, "method": "Learned potentials made this structure. NEP89 quenched the two films, and PET-MAD relaxed them, and then, with every mass set to 25 u, melted the middle of the stack at 5000 K, held it at 3200 K for 4.5 ps, cooled it to 1400 K in 9 ps and then to 100 K, and relaxed it. r²SCAN in our DFT code at 500 eV (PAW, Γ point, dipole correction) then relaxed it for up to 12 steps, towards 0.12 eV/Å. Atoms tagged 0 stayed where the potentials put them, and those tagged 2 moved as one body. The undoped stacks' and crystalline oxides' values were calculated beforehand in our DFT code, with the same PAW files. A threshold shift is the vacuum step of a blank, which is the same stack with a layer of HfO₂, less this stack's. The learned potential is poor for open 4f shells, so it melted Y in place of Ho, and only the DFT relaxation tells the two apart. There Ho is trivalent, with its 4f electrons held in the core, so their levels are left out of the gap.", "check_against_measurements": "This method missed its check: for six elements, differences between mean shifts were 0.32 V off, where 0.25 was allowed and predicting no change gives 0.44. That supports a large change's direction, and not its size. The other quantities are unchecked. No measured shift was compared for Ge. No measured shift was compared for Ho.", "limits": "There is no silicon channel, gate metal or fixed charge, and the layer was put at the interface by hand. The potentials have no explicit long-range electrostatics. PET-MAD's energies favour large dipoles more than r²SCAN's do, so it probably exaggerates differences between layers. The slab's free faces can set its gap. The melt's height is fixed by an assumed volume for each oxide, which the added thickness mostly repeats.", "note": "This is one small glass. Its step scatters from glass to glass by 0.6 to 1.2 V, depending on the layer, so only the mean of many is a prediction. A state's shares are as our DFT code divides it among the atoms, and another division would give other shares.", "caution": "Some of these results are doubtful; see the notes after them.", "zero_of_the_shifts": "The blank only adds HfO₂ to HfO₂, which should shift nothing, yet its vacuum step lies 0.26 ± 0.05 V from that of the stack with no layer, for an unknown cause. So the zero of these shifts is unsure by about that much, and those from the blank were mostly more negative than the measured ones. This layer's mean shift is negative from the blank and positive from the stack with no layer, so the calculation doesn't show which way it moves a threshold.", "threshold_shift_of_all_cells_V": {"mean": -0.225, "standard_error": 0.069, "cells": 126, "mean_from_the_stack_with_no_layer": 0.033}, "r2SCAN": {"vacuum_step_hafnia_less_silica_eV": -1.062, "slab_gap_eV": 4.295, "highest_filled_state_shares": {"Si": 0.0, "O": 0.95, "Hf": 0.03, "Ho": 0.01, "Ge": 0.01}, "lowest_empty_state_shares": {"Si": 0.01, "O": 0.5, "Hf": 0.43, "Ho": 0.03, "Ge": 0.03}, "threshold_shift_V": -1.03, "largest_force_left_eV_per_angstrom": 0.073, "dopants": {"Ge": {"effective_coordination_number": 3.96, "oxygen_bond_angstrom": 1.743, "share_of_its_oxygens_on_Si": 0.14, "share_of_its_oxygens_on_Hf": 0.5}, "Ho": {"effective_coordination_number": 4.92, "oxygen_bond_angstrom": 2.221, "share_of_its_oxygens_on_Si": 0.21, "share_of_its_oxygens_on_Hf": 0.68}}, "Si_O_Si_bridges": 45, "oxygens_on_one_Si": 6, "O_O_bonds": 0}, "structure_from_the_learned_potentials": {"cell_angstrom": [10.5, 10.5, 29.0], "elements": "Si O Si Si Si O O O O Si O O Si O O O O O Si O O Si O O Si Si O Si O Si O O O O Si O O Si O Si O O O Si Si O Si Si Si O Si O O O Si O O O O O O O O Si O O O O O Si O O O Hf Hf Hf Hf Hf Hf O Hf O Hf O O O O O Hf Hf O O O O Hf O O O Hf O O O O O Hf O O O O Hf Hf Hf Hf O O O O O O O O Hf O Hf O O O Hf O O O O Hf O O O O Hf O Hf O O Hf O O Ho O O Ho Ge Ge O Ge O Ge Ho O O O O O O O O Ho O", "tags": "1111011000111011111000110010011000100100011110010011110001100100001101111212212111112121222112222111121212112122121122111121122111221122222212221111111111111111111111", "positions_angstrom": [[0.77, 1.79, 13.408], [9.389, 9.934, 11.495], [6.247, 7.587, 11.547], [2.172, 7.055, 9.348], [8.864, 7.868, 6.273], [10.283, 1.721, 12.094], [1.204, 5.784, 9.619], [5.533, 2.681, 6.61], [7.373, 4.471, 5.97], [2.384, 2.802, 8.826], [3.097, 9.94, 12.361], [9.442, 4.296, 10.203], [5.474, 4.728, 11.679], [10.433, 10.126, 8.501], [3.991, 9.707, 9.922], [8.897, 1.297, 9.748], [9.11, 7.647, 10.501], [3.281, 1.736, 9.651], [7.959, 7.401, 9.331], [9.747, 3.645, 5.321], [7.304, 3.575, 8.414], [9.928, 2.061, 5.701], [6.424, 6.044, 12.065], [8.418, 0.126, 15.171], [4.35, 5.27, 8.73], [6.373, 3.944, 7.12], [2.334, 7.908, 10.735], [0.784, 9.171, 7.489], [3.167, 4.187, 8.611], [8.99, 8.466, 11.936], [1.067, 4.454, 11.821], [6.188, 0.344, 5.591], [8.029, 0.079, 7.437], [1.421, 7.861, 8.174], [0.559, 4.465, 10.322], [2.064, 2.247, 7.362], [4.922, 0.519, 7.944], [6.183, 1.804, 11.702], [10.311, 8.581, 6.352], [8.949, 4.845, 6.103], [3.718, 6.763, 8.809], [5.691, 1.949, 16.164], [6.873, 6.815, 18.239], [8.489, 4.552, 8.94], [4.47, 0.663, 9.458], [1.906, 10.106, 6.806], [2.13, 1.106, 6.229], [9.061, 0.99, 11.343], [5.07, 1.144, 6.444], [5.334, 5.141, 7.461], [3.507, 0.739, 13.231], [4.758, 8.06, 11.869], [5.747, 1.151, 10.307], [7.636, 5.845, 9.32], [7.746, 10.481, 5.831], [3.649, 1.097, 5.645], [9.071, 6.394, 5.598], [5.044, 5.002, 10.152], [6.423, 3.395, 11.66], [9.815, 1.931, 7.33], [0.899, 1.515, 5.23], [4.985, 1.456, 12.798], [9.45, 4.824, 7.66], [9.256, 0.728, 8.269], [8.181, 7.773, 7.758], [7.981, 8.925, 5.391], [4.383, 4.502, 12.786], [7.636, 1.223, 12.095], [8.751, 1.072, 5.114], [3.522, 8.89, 11.225], [6.606, 8.014, 10.013], [1.044, 3.099, 9.612], [1.529, 5.871, 14.057], [7.004, 9.174, 23.457], [5.16, 7.956, 18.421], [8.754, 6.59, 22.358], [5.251, 1.338, 22.356], [3.653, 5.272, 19.812], [5.251, 6.588, 22.359], [5.294, 6.532, 20.207], [6.928, 5.192, 19.684], [3.437, 1.093, 18.184], [9.178, 2.354, 18.582], [3.661, 0.494, 14.786], [1.75, 10.469, 23.827], [8.838, 1.082, 20.257], [0.006, 5.182, 21.879], [3.132, 3.812, 18.544], [0.003, 9.177, 23.458], [1.751, 6.588, 22.363], [10.499, 10.431, 21.874], [1.958, 2.546, 16.291], [10.482, 6.889, 18.338], [3.5, 10.426, 21.872], [0.003, 3.925, 23.46], [7.003, 2.451, 22.068], [1.75, 2.775, 23.883], [3.527, 9.107, 17.846], [8.668, 7.585, 17.831], [6.551, 4.195, 17.86], [8.663, 3.991, 19.684], [8.754, 8.026, 23.885], [2.785, 7.546, 15.846], [5.251, 10.467, 23.828], [6.978, 10.353, 19.714], [0.003, 7.707, 22.068], [6.785, 4.464, 14.916], [3.894, 4.803, 15.639], [8.75, 10.468, 23.832], [3.383, 10.334, 19.668], [8.753, 1.339, 22.357], [3.503, 9.174, 23.456], [0.078, 10.256, 19.752], [1.752, 8.028, 23.886], [5.261, 1.101, 20.184], [7.239, 1.412, 18.426], [7.004, 10.424, 21.872], [3.501, 7.701, 22.07], [1.603, 9.0, 19.388], [8.671, 6.449, 20.203], [1.721, 0.938, 20.307], [7.124, 0.71, 16.513], [0.002, 2.459, 22.065], [9.95, 9.421, 14.993], [8.672, 8.073, 15.917], [7.003, 7.701, 22.069], [8.749, 5.217, 23.829], [1.893, 7.708, 17.687], [0.738, 9.119, 16.544], [1.732, 5.997, 20.223], [5.252, 2.775, 23.882], [3.498, 5.174, 21.876], [10.34, 5.37, 19.739], [5.287, 4.022, 20.024], [7.0, 5.175, 21.874], [3.501, 2.452, 22.068], [5.25, 5.216, 23.832], [3.501, 3.923, 23.459], [8.754, 2.776, 23.885], [1.749, 1.34, 22.354], [10.481, 0.918, 18.147], [5.252, 8.026, 23.883], [7.002, 3.923, 23.457], [1.752, 5.218, 23.839], [8.477, 2.644, 16.645], [5.047, 2.529, 18.429], [0.375, 3.163, 14.17], [9.755, 8.18, 13.338], [2.273, 0.419, 16.432], [2.596, 5.889, 15.425], [1.768, 3.774, 17.43], [8.615, 5.608, 16.495], [7.597, 4.186, 16.45], [0.342, 3.733, 18.514], [0.403, 4.728, 13.397], [4.855, 3.337, 14.549], [6.501, 9.557, 17.643], [0.646, 0.498, 14.4], [9.318, 5.353, 13.321], [7.42, 8.266, 12.483], [1.553, 5.446, 16.846], [2.349, 1.857, 12.946], [5.252, 9.145, 19.946], [8.758, 9.183, 19.152], [8.009, 6.418, 14.42], [3.597, 6.632, 18.32]]}, "structure_after_r2SCAN": {"cell_angstrom": [10.5, 10.5, 29.0], "elements": "Si O Si Si Si O O O O Si O O Si O O O O O Si O O Si O O Si Si O Si O Si O O O O Si O O Si O Si O O O Si Si O Si Si Si O Si O O O Si O O O O O O O O Si O O O O O Si O O O Hf Hf Hf Hf Hf Hf O Hf O Hf O O O O O Hf Hf O O O O Hf O O O Hf O O O O O Hf O O O O Hf Hf Hf Hf O O O O O O O O Hf O Hf O O O Hf O O O O Hf O O O O Hf O Hf O O Hf O O Ho O O Ho Ge Ge O Ge O Ge Ho O O O O O O O O Ho O", "tags": "1111011000111011111000110010011000100100011110010011110001100100001101111212212111112121222112222111121212112122121122111121122111221122222212221111111111111111111111", "positions_angstrom": [[0.678, 1.891, 13.362], [9.367, 9.988, 11.502], [6.206, 7.636, 11.518], [2.173, 7.059, 9.347], [8.864, 7.868, 6.273], [10.206, 1.82, 12.042], [1.196, 5.793, 9.601], [5.533, 2.681, 6.61], [7.373, 4.471, 5.97], [2.384, 2.802, 8.826], [3.054, 9.996, 12.346], [9.431, 4.297, 10.195], [5.464, 4.779, 11.663], [10.433, 10.126, 8.501], [4.0, 9.722, 9.928], [8.85, 1.305, 9.728], [9.065, 7.694, 10.514], [3.258, 1.726, 9.651], [7.938, 7.415, 9.329], [9.747, 3.645, 5.321], [7.304, 3.575, 8.414], [9.928, 2.061, 5.701], [6.402, 6.101, 12.037], [8.224, 0.297, 15.164], [4.35, 5.27, 8.73], [6.373, 3.944, 7.12], [2.317, 7.93, 10.725], [0.784, 9.171, 7.489], [3.167, 4.187, 8.611], [8.936, 8.526, 11.941], [1.013, 4.506, 11.813], [6.188, 0.344, 5.591], [8.029, 0.079, 7.437], [1.421, 7.861, 8.174], [0.547, 4.476, 10.306], [2.064, 2.247, 7.362], [4.922, 0.519, 7.944], [6.129, 1.85, 11.729], [10.311, 8.581, 6.352], [8.949, 4.845, 6.103], [3.718, 6.763, 8.809], [5.454, 2.16, 16.1], [6.573, 7.009, 18.155], [8.482, 4.56, 8.936], [4.468, 0.678, 9.458], [1.906, 10.106, 6.806], [2.13, 1.106, 6.229], [9.001, 1.034, 11.329], [5.07, 1.144, 6.444], [5.334, 5.141, 7.461], [3.421, 0.812, 13.217], [4.721, 8.097, 11.868], [5.717, 1.214, 10.314], [7.637, 5.857, 9.319], [7.746, 10.481, 5.831], [3.649, 1.097, 5.645], [9.071, 6.394, 5.598], [5.089, 4.994, 10.118], [6.394, 3.437, 11.718], [9.815, 1.931, 7.33], [0.899, 1.515, 5.23], [4.906, 1.522, 12.8], [9.45, 4.824, 7.66], [9.256, 0.728, 8.269], [8.181, 7.773, 7.758], [7.981, 8.925, 5.391], [4.301, 4.607, 12.701], [7.577, 1.237, 12.092], [8.751, 1.072, 5.114], [3.485, 8.93, 11.227], [6.566, 8.027, 9.976], [1.046, 3.109, 9.613], [1.479, 5.967, 13.963], [6.706, 9.387, 23.379], [4.874, 8.159, 18.355], [8.456, 6.803, 22.28], [4.954, 1.551, 22.278], [3.361, 5.467, 19.737], [4.954, 6.8, 22.281], [5.001, 6.736, 20.133], [6.635, 5.389, 19.604], [3.201, 1.288, 18.108], [8.891, 2.553, 18.522], [3.524, 0.571, 14.775], [1.453, 10.682, 23.748], [8.544, 1.29, 20.184], [-0.291, 5.394, 21.801], [2.852, 3.98, 18.502], [-0.294, 9.39, 23.38], [1.454, 6.801, 22.284], [10.202, 10.644, 21.796], [1.729, 2.664, 16.258], [10.212, 7.078, 18.26], [3.203, 10.639, 21.794], [-0.294, 4.137, 23.382], [6.706, 2.664, 21.99], [1.453, 2.988, 23.805], [3.232, 9.312, 17.79], [8.384, 7.768, 17.806], [6.277, 4.378, 17.787], [8.375, 4.201, 19.609], [8.456, 8.238, 23.807], [2.547, 7.71, 15.82], [4.954, 10.68, 23.75], [6.682, 10.558, 19.647], [-0.294, 7.92, 21.99], [6.579, 4.654, 14.843], [3.717, 4.966, 15.635], [8.453, 10.68, 23.754], [3.097, 10.554, 19.598], [8.456, 1.552, 22.279], [3.206, 9.387, 23.378], [-0.208, 10.46, 19.683], [1.455, 8.241, 23.808], [4.977, 1.318, 20.105], [6.95, 1.602, 18.352], [6.707, 10.637, 21.794], [3.204, 7.913, 21.992], [1.319, 9.2, 19.339], [8.384, 6.66, 20.096], [1.432, 1.152, 20.222], [6.864, 0.899, 16.445], [-0.295, 2.672, 21.987], [9.742, 9.584, 14.982], [8.462, 8.228, 15.876], [6.706, 7.914, 21.991], [8.452, 5.43, 23.751], [1.614, 7.898, 17.651], [0.521, 9.322, 16.516], [1.444, 6.2, 20.136], [4.955, 2.988, 23.804], [3.201, 5.387, 21.798], [10.058, 5.564, 19.66], [5.002, 4.224, 19.947], [6.703, 5.388, 21.796], [3.204, 2.664, 21.99], [4.953, 5.429, 23.754], [3.204, 4.136, 23.381], [8.457, 2.988, 23.807], [1.452, 1.553, 22.276], [10.18, 1.112, 18.083], [4.955, 8.239, 23.804], [6.705, 4.136, 23.379], [1.455, 5.431, 23.761], [8.216, 2.813, 16.578], [4.783, 2.732, 18.364], [0.29, 3.261, 14.122], [9.648, 8.258, 13.371], [2.091, 0.552, 16.369], [2.41, 6.044, 15.421], [1.497, 3.904, 17.378], [8.378, 5.762, 16.479], [7.341, 4.356, 16.398], [0.068, 3.912, 18.46], [0.316, 4.831, 13.364], [4.67, 3.537, 14.511], [6.216, 9.753, 17.566], [0.51, 0.602, 14.347], [9.235, 5.462, 13.335], [7.351, 8.357, 12.448], [1.29, 5.563, 16.758], [2.262, 1.922, 12.903], [4.967, 9.349, 19.881], [8.47, 9.385, 19.09], [7.915, 6.546, 14.411], [3.322, 6.822, 18.251]]}, "notes_on_the_results": {"known_limit": "Where our DFT code holds a lanthanide's 4f shell in the core, it uses pslibrary's PAW files with an added f projector. That projector was set by agreement with VASP, so a repeat in VASP isn't wholly independent. "}, "run_times": ["melt and quench of 2 cells with the learned potential PET-MAD, 64 runs (166 atoms): 2,345 to 5,804 s each on 4 vCPUs (AMD EPYC, Intel Xeon).", "r²SCAN relaxation in our DFT code, 127 runs (166 atoms): 104 to 1,293 s each on 16 vCPUs (AMD EPYC, Intel Xeon).", "HSE06 single point in our DFT code, 4 runs (166 atoms): 643 to 992 s each on 16 vCPUs (AMD EPYC)."]}